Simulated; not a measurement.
{"formula": "Mg2RhAg", "space_group": "P4/mmm", "property": "relaxed structure and formation energy", "method": {"name": "r²SCAN", "program": "dft", "known_error": "On alloys and other crystals with few anions or none in our tests, it missed measured formation enthalpies by 0.05 eV per atom and volumes by 1.5% on average. Its competing phases and elements may have used any of our builds. Put on one zero, their energies agreed within 0.13 meV per atom in nine of ten, but about one magnetic run in fifty ended in another state."}, "notes": ["A learned potential took the relaxation's first steps, and DFT finished it. No distortion of lower symmetry was looked for, except any that an order of spins or orbitals brings, so the crystal may be unstable against one.", "The hull is built from a list of measured and predicted phases of these elements, in the same method. Most of those were relaxed by a learned potential and then loosely by DFT, which in a few left the potential's cell as it was.", "In our tests the cohesive energies of 22 transition metals missed by 0.4 eV per atom on average, and a compound carries its elements' errors in proportion.", "The states at the Fermi level are averaged over about 0.1 eV.", "The formation energy is relative to hcp Mg, fcc Rh and fcc Ag."], "structure": {"cell": {"a": 4.466, "c": 3.225}, "sites": [["Mg", "2e", 0, 0.5, 0.5], ["Rh", "1a", 0, 0, 0], ["Ag", "1c", 0.5, 0.5, 0]], "relaxed_in": "r²SCAN", "before_relaxation": {"source": "a calculated one from the Open Quantum Materials Database", "space_group": "P4/mmm", "cell": {"a": 4.493, "c": 3.25}, "sites": [["Mg", "2e", 0, 0.5, 0.5], ["Rh", "1a", 0, 0, 0], ["Ag", "1c", 0.5, 0.5, 0]]}}, "values": {"formation_energy_eV_per_atom": -0.363, "energy_above_hull_meV_per_atom": 19, "cohesive_energy_eV_per_atom": 3.3, "band_gap_eV": 0.0, "states_at_fermi_level_per_eV_per_atom": 0.34, "unenhanced_sommerfeld_coefficient_mJ_per_K2_per_mol_of_atoms": 0.81, "density_g_per_cm3": 6.7, "volume_Å3_per_atom": 16.08, "magnetic_order": "none", "dimensions_of_bonding": 3, "is_polar": false, "nearest_neighbours_Å": {"Mg–Ag": 2.75, "Mg–Rh": 2.75}, "neighbours": {"Mg": "4 Rh at 2.75 Å, 4 Ag at 2.75 Å and 6 Mg (4 at 3.16 and 2 at 3.22 Å)", "Rh": "8 Mg at 2.75 Å, 4 Ag at 3.16 Å and 2 Rh at 3.22 Å", "Ag": "8 Mg at 2.75 Å, 4 Rh at 3.16 Å and 2 Ag at 3.22 Å"}, "lowest_mixture_of_other_formulas": [{"formula": "Mg3Rh2Ag", "space_group": "Cmmm", "share_of_atoms": 0.75, "formation_energy_eV_per_atom": -0.437, "structure_is_from": "Alexandria"}, {"formula": "MgAg", "space_group": "Pm-3m", "share_of_atoms": 0.25, "formation_energy_eV_per_atom": -0.211, "structure_is_from": "the Materials Project"}], "energy_above_that_mixture_meV_per_atom": 17}, "notes_on_the_results": {"notes": ["The crystal lies 19 meV per atom above another structure of this formula, one from OQMD in space group P4/mmm too but with its atoms arranged differently. That structure has a formation energy of −0.382 eV per atom and 16.3 Å³ per atom, and is listed with 4 atoms in its primitive cell. On its own mesh of k-points, that structure's gap is zero in r²SCAN.", "No lower state came from starting with parallel or opposed spins."]}, "run_times": {"relaxation_and_ground_state": ["The learned potential PET-MAD, first guess at the structure, which DFT may not use (4 atoms): 11 s on 4 vCPUs (AMD EPYC).", "r²SCAN single point, 10 runs: from 6 s (4 atoms, 504 k-points, light settings) to 16 s (8 atoms, 252 k-points, spin-polarised, light settings) on 4 vCPUs (AMD EPYC), summing to 1.7 min.", "r²SCAN relaxation (4 atoms, 588 k-points, 6 steps): 15 s on 4 vCPUs (AMD EPYC).", "r²SCAN relaxation (4 atoms, 3,328 k-points, 4 steps): 11 s on 16 vCPUs (AMD EPYC).", "r²SCAN single point with band energies (4 atoms, 686 k-points, bands at 312 k-points): 11 s on 4 vCPUs (AMD EPYC).", "Together these used 12 vCPU-minutes."]}}